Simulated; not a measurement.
{"material": "amorphous ZrSiO₄", "defect": "V in place of Zr", "method": "These results are calculated by density functional theory, in the hybrid HSE06 unless a key names another functional. The film is modelled by 6 periodic cells, with no surface, which were chosen from 8 for a low energy, a wide gap and few dangling bonds. First the learned potential PET-MAD-S 1.6 quenched them from the melt at about 70 K/ps, with springs to keep hot anions from pairing. r²SCAN then aged each by keeping whichever of over 100 local disturbances lowered it, and r²SCAN+rVV10 relaxed it to zero stress. Plain r²SCAN then relaxed its atoms once more. Each site is a random Zr atom of a cell. The film only relaxes about the defect, and isn't melted or annealed with it, so an impurity that was there during growth may be bonded otherwise. Our plane-wave PAW DFT code relaxed each charge at fixed volume and spin, first in r²SCAN (500 eV) from distorted starts and from the neighbouring charges' structures, and then in HSE06 (450 eV) from the best of those, at Γ. Spin–orbit coupling and zero-point motion are left out. Charged cells have Kumagai and Oba's correction, and vertical levels that of Gake et al., both in our own code, with the film's dielectric constants from perturbation theory in r²SCAN, at Γ in one to three of its cells.", "known_error": "In our tests, mostly on vacancies, H and main-group guests in oxides and nitrides, a site's thermodynamic level in HSE06 moved by 0.05 eV in VASP at the same structures (root mean square), by 0.2 in a cell four times as large, and by 0.2 with 60% more starts, which moved a mean of six sites by 0.1. Most hardly moved, and a few by 1 eV or more. Those starts moved HSE06's vertical levels by 0.4 eV, and formation energies in both HSE06 and r²SCAN by 0.2, apart from two sites in Si₃N₄. Where we compared them, HSE06's gaps of such cells lay from about 1.5 eV under measured ones (SiO₂ and AlN) to about 1 over (Nb₂O₅), so whether a level near an edge is in a real film's gap isn't settled.", "check_against_measurements": "In HSE06, eleven vertical levels in amorphous oxides were 0.9 eV from measured absorption, photoemission and detrapping energies (root mean square), which misses our bar of 0.6, though an absorption also has the attraction that these leave out. The error in a change was 1.2 eV, against 2.1 for predicting none. HSE06's thermodynamic levels in two silicate glasses failed against redox potentials in melts: under 80% of pairs were in order, and changes were worse than predicting none. A melt compensates each charge and these cells don't, and the errors follow the defect's charge, by about 1 eV for each unit.", "definitions": "A level is the Fermi level at which two relaxed charges are equal in energy, whatever barrier lies between them. A vertical level keeps the atoms of its first charge, and has no attraction between electron and hole. Each method's edges are its own highest filled and lowest empty levels of the same cell with nothing added. They can be tail states, and they and the film's own traps can lie on the miscoordinated atoms that a fast quench leaves. U is the level at which a charge gains an electron less that at which it loses one. It is given only at sites where every carrier is on or beside the defect, and the spin on the V changes in both steps with no bond between anions made or broken, so its mean needn't be the difference of the mean levels. A carrier counts as spread if under about half of it lies in a sphere of 15 atoms' volume. So small a cell can't hold a shallow, hydrogen-like state. A state with no unpaired electron is spin-restricted. Each method has its own state of each charge, which is the lowest that it found, except that one with a spread carrier has to be 0.7 eV lower to count, and one with a carrier trapped elsewhere 0.5 eV. Charges that weren't tried can be lower, as the film itself can trap further carriers. A bond is any contact within 0.45 Å of the covalent radii's sum that no third atom bridges at over 80°. Formation energies have the Fermi level at the method's own valence edge, and exchange atoms with bcc V and ω-Zr. They leave out what the glass itself gained, where undoing the defect shows a gain. If the V held all the change, its formal valence would be the charge plus 4. An atom's spin or share is that in its Voronoi cell.", "charges_tried": ["+1", "0", "−1", "−2"], "site": "4 of 6", "place_angstrom": [4.26, 7.27, 8.21], "bonds_of_the_Zr_that_was_there_in_r2scan": "O at 1.96, O at 1.98, O at 2.18, O at 2.19, O at 2.20, O at 2.29 Å", "the_host_cells_atoms_by_number_of_bonds_in_r2scan": {"O": {"2": 33, "3": 35, "4": 4}, "Si": {"4": 17, "5": 1}, "Zr": {"6": 12, "7": 6}}, "structure_before_relaxing_made_from_the_r2scan_host": {"lattice_angstrom": [[10.846, 0.21, 0.172], [0.213, 11.21, -0.001], [0.174, 0.002, 11.579]], "positions_angstrom": {"O1": [8.57, 2.97, 5.72], "O2": [5.64, 5.41, 5.76], "O3": [2.3, 5.78, 4.35], "O4": [2.47, 7.05, 11.01], "O5": [10.62, 5.9, 10.34], "O6": [0.46, 8.0, 5.78], "O7": [3.17, 10.49, 6.96], "O8": [10.67, 8.79, 9.89], "O9": [7.76, 0.84, 7.7], "O10": [6.37, 3.26, 7.26], "O11": [8.54, 9.72, 11.1], "O12": [6.51, 10.5, 3.13], "O13": [4.88, 1.15, 6.89], "O14": [5.99, 8.44, 1.15], "O15": [8.59, 6.03, 6.88], "O16": [7.96, 0.76, 4.34], "O17": [9.35, 3.87, 8.25], "O18": [7.89, 5.31, 4.38], "O19": [8.63, 9.18, 2.43], "O20": [5.11, 4.96, 3.17], "O21": [10.16, 7.31, 1.25], "O22": [7.58, 3.14, 3.2], "O23": [6.12, 10.3, 8.49], "O24": [3.49, 7.21, 6.15], "O25": [8.72, 9.7, 8.37], "O26": [3.63, 1.15, 0.22], "O27": [5.93, 10.76, 11.04], "O28": [5.2, 2.65, 4.39], "O29": [7.35, 4.81, 9.73], "O30": [5.32, 3.8, 11.09], "O31": [1.43, 4.14, 6.66], "O32": [4.11, 11.25, 4.72], "O33": [5.93, 7.72, 7.25], "O34": [2.47, 8.64, 8.59], "O35": [10.5, 1.64, 6.96], "O36": [5.76, 6.27, 11.53], "O37": [3.07, 11.15, 2.49], "O38": [9.95, 3.52, 11.6], "O39": [9.89, 1.64, 9.59], "O40": [2.86, 3.35, 3.25], "O41": [3.73, 10.82, 9.44], "O42": [1.37, 2.34, 8.55], "O43": [0.93, -0.23, 8.57], "O44": [7.2, 9.99, 6.17], "O45": [10.65, 5.83, 5.38], "O46": [9.45, 0.94, 0.59], "O47": [3.59, 8.78, 3.79], "O48": [9.92, 4.56, 2.79], "O49": [2.41, 6.13, 8.23], "O50": [8.32, 7.53, 9.67], "O51": [2.47, 1.77, 6.2], "O52": [6.78, 0.91, 1.2], "O53": [3.73, 3.32, 7.87], "O54": [5.7, 1.97, 9.26], "O55": [10.0, 10.4, 5.1], "O56": [10.48, 0.89, 3.0], "O57": [1.19, 0.58, 0.6], "O58": [5.08, 2.56, 1.94], "O59": [4.05, 6.93, 2.04], "O60": [4.88, 8.51, 9.91], "O61": [4.96, 5.71, 9.15], "O62": [3.18, 9.71, 0.42], "O63": [10.66, 6.79, 7.75], "O64": [10.86, 9.95, 1.33], "O65": [8.8, 7.97, 5.36], "O66": [7.84, 5.43, 1.69], "O67": [6.12, 7.45, 3.95], "O68": [1.23, 4.86, 1.47], "O69": [7.8, 2.2, 10.7], "O70": [1.63, 10.22, 4.55], "O71": [11.0, 8.53, 3.45], "O72": [11.0, 3.1, 4.73], "Si73": [10.66, 0.35, 1.49], "Si74": [2.9, 11.24, 0.87], "Si75": [9.88, 7.08, 6.23], "Si76": [3.12, 10.29, 3.84], "Si77": [0.23, 1.2, 8.3], "Si78": [0.4, 9.18, 4.62], "Si79": [2.58, 10.24, 8.44], "Si80": [9.07, 8.97, 9.78], "Si81": [10.16, 8.69, 2.05], "Si82": [5.18, 10.12, 9.76], "Si83": [7.49, 10.5, 7.68], "Si84": [3.55, 0.56, 6.19], "Si85": [9.39, 2.11, 11.12], "Si86": [8.33, 4.58, 2.99], "Si87": [2.26, 2.92, 7.33], "Si88": [5.08, 2.43, 7.86], "Si89": [4.44, 3.47, 3.1], "Si90": [5.85, 5.13, 10.37], "Zr91": [9.0, 5.82, 9.06], "Zr92": [6.68, 3.81, 5.23], "Zr93": [5.59, 1.87, 11.45], "Zr94": [1.73, 6.25, 6.35], "Zr95": [6.93, 6.95, 5.8], "Zr96": [4.05, 6.89, 4.14], "Zr97": [7.11, 10.05, 0.98], "Zr98": [1.15, 4.36, 3.39], "Zr99": [10.35, 5.33, 0.81], "Zr100": [8.01, 9.9, 4.4], "Zr101": [7.82, 2.53, 8.68], "Zr102": [1.16, 7.15, 9.56], "Zr103": [3.88, 7.88, 0.24], "Zr104": [9.87, 1.35, 4.86], "Zr105": [10.11, 4.05, 6.37], "Zr106": [6.4, 1.32, 3.09], "Zr107": [6.13, 6.57, 1.91], "V108": [4.26, 7.27, 8.21]}}, "gap_in_hse06_ev": 5.34, "gap_in_r2scan_ev": 4.04, "levels": [{"charges": "+1/0", "above_valence_edge_in_hse06_ev": 2.14, "below_conduction_edge_in_hse06_ev": 3.2, "above_valence_edge_in_r2scan_ev": 1.86}, {"charges": "0/−1", "above_valence_edge_in_hse06_ev": 3.34, "below_conduction_edge_in_hse06_ev": 1.99, "above_valence_edge_in_r2scan_ev": 2.77}, {"charges": "−1/−2", "above_valence_edge_in_hse06_ev": 5.22, "below_conduction_edge_in_hse06_ev": 0.12, "above_valence_edge_in_r2scan_ev": 4.17}], "vertical_levels": [{"from_charge": "+1", "to_charge": "0", "above_valence_edge_in_hse06_ev": 3.62, "below_conduction_edge_in_hse06_ev": 1.72}, {"from_charge": "0", "to_charge": "+1", "above_valence_edge_in_hse06_ev": 0.82, "below_conduction_edge_in_hse06_ev": 4.52}, {"from_charge": "0", "to_charge": "−1", "above_valence_edge_in_hse06_ev": 5.06, "below_conduction_edge_in_hse06_ev": 0.28}, {"from_charge": "−1", "to_charge": "0", "above_valence_edge_in_hse06_ev": 1.88, "below_conduction_edge_in_hse06_ev": 3.46}, {"from_charge": "−2", "to_charge": "−1", "above_valence_edge_in_hse06_ev": 4.0, "below_conduction_edge_in_hse06_ev": 1.34}], "u_by_charge_in_hse06_ev": {"0": 1.21, "−1": 1.87}, "states_in_hse06": [{"charge": "+1", "unpaired_electrons": 0, "lowest_of_the_charges_tried_at_fermi_levels": "below 2.14 eV", "formation_energy_in_r2scan_ev": 2.12, "correction_included_in_hse06_ev": 0.07, "bonds_of_the_added_V": "O at 1.61, O at 1.70, O at 1.82, O at 1.96, O at 2.16 Å", "unpaired_electrons_tried_in_either_method": [0], "starts": {"HSE06": 2, "r²SCAN": 7}, "largest_force_ev_per_angstrom": 0.014, "relaxed_positions_of_atoms_that_moved_over_0.15_angstrom": {"O2": [5.88, 5.36, 6.06], "O3": [2.15, 5.67, 4.23], "O7": [3.0, 10.52, 6.94], "O9": [7.84, 0.67, 7.71], "O10": [6.45, 3.02, 7.18], "O13": [4.89, 0.96, 6.85], "O14": [5.84, 8.41, 1.16], "O15": [8.41, 6.53, 7.16], "O18": [7.89, 5.4, 4.52], "O22": [7.72, 3.25, 3.25], "O23": [6.19, 10.11, 8.55], "O24": [3.13, 7.49, 5.65], "O25": [8.73, 9.51, 8.44], "O28": [5.35, 2.64, 4.32], "O29": [7.31, 4.75, 9.51], "O30": [5.25, 3.72, 10.86], "O31": [1.61, 4.18, 6.67], "O32": [4.08, 11.02, 4.7], "O33": [5.13, 7.61, 7.43], "O36": [6.13, 6.05, 11.57], "O37": [2.94, 11.37, 2.51], "O38": [9.83, 3.63, 11.61], "O40": [3.01, 3.28, 3.13], "O44": [7.18, 9.72, 6.25], "O45": [10.5, 5.8, 5.63], "O47": [3.44, 8.83, 3.16], "O48": [10.01, 4.69, 2.88], "O49": [2.66, 6.35, 8.09], "O50": [8.37, 7.43, 9.93], "O51": [2.58, 1.79, 6.1], "O53": [3.88, 3.21, 7.86], "O54": [5.8, 1.79, 9.21], "O57": [1.1, 0.76, 0.61], "O58": [5.3, 2.68, 1.85], "O59": [3.98, 6.71, 1.83], "O60": [4.78, 8.48, 10.03], "O61": [4.9, 5.91, 9.35], "O62": [3.01, 9.9, 0.41], "O66": [7.92, 5.59, 1.86], "O67": [5.89, 7.44, 4.06], "O68": [1.23, 4.73, 1.34], "Si74": [2.81, 11.44, 0.89], "Si75": [9.77, 7.16, 6.34], "Si76": [3.04, 10.29, 3.69], "Si83": [7.54, 10.34, 7.72], "Si86": [8.42, 4.72, 3.12], "Si87": [2.41, 2.91, 7.28], "Si88": [5.16, 2.22, 7.8], "Si89": [4.58, 3.48, 3.06], "Zr94": [1.71, 6.33, 6.22], "Zr95": [6.79, 7.02, 5.83], "Zr96": [3.83, 6.99, 3.89], "Zr98": [1.26, 4.17, 3.22], "Zr103": [3.72, 8.1, 0.39], "Zr105": [10.36, 3.92, 6.4], "Zr106": [6.59, 1.42, 3.0], "V108": [4.14, 7.25, 8.64]}}, {"charge": "0", "unpaired_electrons": 1, "carriers": "on or beside the defect", "lowest_of_the_charges_tried_at_fermi_levels": "above 2.14 eV and below 3.34 eV", "formation_energy_in_r2scan_ev": 3.98, "bonds_of_the_added_V": "O at 1.67, O at 1.81, O at 1.98, O at 2.00, O at 2.13 Å", "atoms_with_most_spin": [{"atom": "V108", "spin": 0.98}], "unpaired_electrons_tried_in_either_method": [1], "starts": {"HSE06": 2, "r²SCAN": 9}, "largest_force_ev_per_angstrom": 0.037, "relaxed_positions_of_atoms_that_moved_over_0.15_angstrom": {"O2": [5.82, 5.32, 5.97], "O3": [2.11, 5.68, 4.24], "O10": [6.44, 3.1, 7.21], "O15": [8.36, 6.47, 7.13], "O24": [3.17, 7.39, 5.79], "O30": [5.27, 3.76, 10.95], "O33": [5.35, 7.66, 7.31], "O37": [2.91, 11.28, 2.49], "O40": [2.96, 3.25, 3.18], "O44": [7.19, 9.85, 6.22], "O45": [10.45, 5.79, 5.61], "O47": [3.45, 8.83, 3.42], "O49": [2.51, 6.29, 8.12], "O50": [8.35, 7.5, 9.9], "O58": [5.22, 2.63, 1.88], "O59": [3.94, 6.79, 1.91], "O61": [4.83, 5.82, 9.21], "O67": [5.89, 7.4, 4.03], "O68": [1.27, 4.71, 1.34], "Si75": [9.73, 7.14, 6.33], "Zr95": [6.73, 7.01, 5.86], "Zr96": [3.81, 6.97, 3.97], "Zr98": [1.23, 4.19, 3.24], "Zr105": [10.29, 3.91, 6.39], "Zr106": [6.55, 1.39, 3.0], "V108": [4.17, 7.32, 8.44]}}, {"charge": "−1", "unpaired_electrons": 2, "carriers": "on or beside the defect", "lowest_of_the_charges_tried_at_fermi_levels": "above 3.34 eV and below 5.22 eV", "formation_energy_in_r2scan_ev": 6.75, "correction_included_in_hse06_ev": 0.26, "bonds_of_the_added_V": "O at 1.89, O at 1.89, O at 2.14, O at 2.16, O at 2.22, O at 2.28 Å", "atoms_with_most_spin": [{"atom": "V108", "spin": 1.83}], "unpaired_electrons_tried_in_either_method": [0, 2], "starts": {"HSE06": 2, "r²SCAN": 16}, "largest_force_ev_per_angstrom": 0.034, "relaxed_positions_of_atoms_that_moved_over_0.15_angstrom": {"O2": [5.73, 5.31, 5.85], "O4": [2.33, 7.06, 11.09], "O15": [8.44, 6.24, 7.03], "O30": [5.25, 3.78, 10.95], "O33": [5.74, 7.77, 7.23], "O45": [10.54, 5.8, 5.54], "O61": [4.84, 5.79, 9.12], "O67": [5.97, 7.39, 3.98], "Zr95": [6.79, 6.98, 5.88]}}, {"charge": "−2", "unpaired_electrons": 3, "carriers": "on or beside the defect", "lowest_of_the_charges_tried_at_fermi_levels": "above 5.22 eV", "formation_energy_in_r2scan_ev": 10.92, "correction_included_in_hse06_ev": 0.8, "bonds_of_the_added_V": "O at 2.01, O at 2.04, O at 2.19, O at 2.21, O at 2.36, O at 2.53 Å", "atoms_with_most_spin": [{"atom": "V108", "spin": 2.67}], "other_minima": [{"uncorrected_energy_over_this_in_hse06_ev": -0.16, "unpaired_electrons": 3, "carriers": "some trapped elsewhere in the film"}, {"uncorrected_energy_over_this_in_hse06_ev": -0.16, "unpaired_electrons": 1, "carriers": "some trapped elsewhere in the film"}, {"uncorrected_energy_over_this_in_hse06_ev": 0.0, "unpaired_electrons": 1, "carriers": "some trapped elsewhere in the film"}, {"uncorrected_energy_over_this_in_hse06_ev": 0.8, "unpaired_electrons": 1}], "unpaired_electrons_tried_in_either_method": [1, 3], "starts": {"HSE06": 6, "r²SCAN": 18}, "largest_force_ev_per_angstrom": 0.039, "relaxed_positions_of_atoms_that_moved_over_0.15_angstrom": {"O1": [8.55, 2.86, 5.83], "O2": [5.73, 5.29, 5.71], "O4": [2.35, 7.06, 11.11], "O7": [2.91, 10.69, 7.0], "O9": [7.72, 0.89, 7.88], "O18": [8.17, 5.12, 4.56], "O31": [1.29, 4.2, 6.61], "O34": [2.33, 8.7, 8.55], "O35": [10.52, 1.36, 6.94], "O37": [3.25, 11.14, 2.49], "O43": [0.9, -0.17, 8.83], "O44": [7.27, 10.17, 6.21], "O45": [10.64, 6.02, 5.38], "O51": [2.45, 1.91, 6.05], "O61": [5.0, 5.55, 9.08], "O63": [10.65, 6.94, 7.77], "O66": [7.78, 5.49, 1.88], "Si75": [9.9, 7.23, 6.27], "Si87": [2.18, 3.0, 7.23], "Zr99": [10.51, 5.39, 0.75], "Zr105": [9.93, 4.28, 6.23], "V108": [4.28, 7.15, 8.1]}}]}